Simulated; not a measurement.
{"formula": "Li5InO4", "space_group": "P2/m", "property": "refractive index and optical absorption", "method": {"name": "r²SCAN by independent particles, moved to HSE06's gap, without excitons, local fields, phonons or spin–orbit coupling", "program": "dft", "known_error": "In our tests on 54 crystals with direct gaps over 1.2 eV, it missed the refractive index measured below the gap by 3% on average, while Abbe numbers were about a quarter too high, and absorption near the edge was often only half the measured."}, "notes": ["The remaining notes are on the crystal's structure and ground state.", "The gap in r²SCAN is typically 20 to 30% too narrow, by our tests."], "structure": {"cell": {"a": 5.213, "b": 3.231, "c": 5.413, "beta": 92.04}, "sites": [["Li", "1a", 0, 0, 0], ["Li", "2m", 0.3833, 0, 0.6803], ["Li", "2n", 0.3507, 0.5, 0.1493], ["In", "1f", 0, 0.5, 0.5], ["O", "2m", 0.2362, 0, 0.3316], ["O", "2n", 0.26, 0.5, 0.8165]], "relaxed_in": "r²SCAN", "starting_structure": "a guess, made by putting other elements into another crystal's structure, and relaxing or resizing it with learned potentials"}, "values": {"refractive_index_at_long_wavelengths": 1.76, "electronic_permittivity": 3.09, "refractive_index_at_589_nm": 1.78, "refractive_index_at_589_nm_by_polarisation": {"at 18° from c": 1.77, "along b": 1.78, "at 21° from a": 1.8}, "birefringence_at_long_wavelengths": 0.022, "birefringence_at_589_nm": 0.024, "abbe_number": 42, "onset_of_direct_absorption_at_1_per_μm_eV": 5.21, "onset_above_band_gap_eV": 0.22, "onset_of_direct_absorption_at_10_per_μm_eV": 5.61, "direct_absorption_at_589_nm_per_μm": 0, "efficiency_of_an_ideal_solar_cell_0.5_μm_thick_by_direct_absorption_percent": 0.0}, "ground_state": {"method": "r²SCAN", "program": "dft", "energy_above_hull_meV_per_atom": 4, "magnetic_order": "none"}, "notes_on_the_results": {"notes": ["Every transition is moved up by 1.00 eV, which makes the least direct gap 5.19 eV, as in HSE06. The band gap in HSE06 is 4.99 eV, and without phonons nothing is absorbed between the two.", "The transition across r²SCAN's least direct gap, at Γ, is allowed: its Kane energy 2|p|²/m is 2.00 eV, as a mean over polarisations. Another strong transition lies only 0.05 eV higher, and isn't counted.", "Some polarisation reaches 1 per μm at 5.19 eV, and at 5.32 eV all of them do, a spread of 0.14 eV. The first polarisation lies at 30° from a and the last at 30° from c, 89° apart.", "Up to 12 eV, the mean ε₂, smoothed by 0.1 eV, has a peak of 4.2 at 9.2 eV.", "The onsets share the error of HSE06's gap. In our tests on crystals other than halides to which it gave 4 to 6 eV, HSE06 missed 14 measured band gaps by 0.4 eV on average, nearly always too narrow, and 28 edges of absorption by as much, either way."]}, "run_times": {"this_property": ["HSE06 single point with band energies (10 atoms, 54 k-points, bands at 6 k-points): 13 s on 16 vCPUs (Intel Xeon).", "r²SCAN single point with independent-particle optics (10 atoms, 180 k-points, 50 bands, k·p interpolation between the k-points): 34 s on 4 vCPUs (Intel Xeon).", "r²SCAN single point with independent-particle optics (10 atoms, 180 k-points, 1 k-point for the optics, 16 empty bands): 15 s on 4 vCPUs (Intel Xeon).", "Together these used 6.7 vCPU-minutes."]}}